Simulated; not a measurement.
{"formula": "RbHfF5", "space_group": "Cmce", "property": "point defect", "of": {"defect": "Rb vacancy"}, "method": {"name": "r²SCAN supercell at one k-point, searched from several starting structures in PBEsol, corrected for its size, and set against HSE06's band edges", "program": "VASP 6.6.1, with our DFT code for the band edges and the permittivity, and pydefect 0.10.1 for the correction"}, "notes": ["Charges from +1 to −1 were calculated, in a supercell of 84 atoms whose images lie 11.1 Å apart. There, at one mean-value k-point, away from Γ, VASP relaxed eight defect structures with PBEsol, and then, with r²SCAN, the best at each charge that the defect held. A relaxation stops, often at its first step in the second functional, once it is predicted to gain under 4 meV more in the first or 8 meV in the second, and that gain is counted. One that runs out of steps may have up to 50 meV left. The size correction (after Kumagai and Oba) uses a static permittivity of 6.3 to 9.2 by axis.", "The band edges are HSE06's, by our DFT code, 9.1 eV apart. Aligned by the mean electrostatic potential, HSE06's valence-band top lies 1.06 eV below r²SCAN's, and its conduction-band bottom 0.60 eV above r²SCAN's, whose gap is 7.46 eV with the supercell's settings. These values leave out spin–orbit coupling, which narrows the ground state's gap by 0.03 eV. Unless it is said below, a deep level stays put while those edges move, so its depth changes by that edge's shift.", "The remaining notes are on the crystal's structure and ground state.", "The gap of a halide in r²SCAN is typically 25 to 35% too narrow, by our tests."], "caution": "Some of these results are doubtful; see the notes after them.", "values": {"stable_charges": null, "transition_levels": null, "formation_energy_with_fermi_level_at_valence_band_top_eV": null, "formation_energy_with_fermi_level_in_mid_gap_eV": null}, "structure": {"cell": {"a": 13.326, "b": 7.921, "c": 7.917}, "sites": [["Rb", "8d", 0.2033, 0, 0], ["Hf", "8f", 0, 0.1621, 0.3385], ["F", "8d", 0.4121, 0, 0], ["F", "8f", 0, 0.063, 0.7907], ["F", "8f", 0, 0.2096, 0.0643], ["F", "16g", 0.1443, 0.2142, 0.2895]], "relaxed_in": "r²SCAN", "starting_structure": "a measured one from the Crystallography Open Database"}, "ground_state": {"method": "r²SCAN", "program": "our DFT code", "energy_above_hull_meV_per_atom": 0, "magnetic_order": "none"}, "notes_on_the_results": {"notes": ["The defect's levels aren't settled, since at a charge of −1 a run didn't finish or didn't settle.", "The study goes on without counting those runs of the defect, so none of the numbers below is settled. As the Fermi level rises through the gap, the defect's charge goes from 0 to −1. (0/−1) lies 2.88 eV above the valence-band top and 6.23 eV below the conduction-band bottom: its hole traps itself on a single F (one with 2 Hf neighbours). That comes from the closed shell's own orbital, counted from the band edge, which avoids the self-interaction that spreads such a carrier. This level moves with that edge, so HSE06's shift is no part of its depth.", "At a charge of −1, its 11 nearest F (at first 2.78 to 3.22 Å away) move about 0.1 Å outwards. At a charge of 0 the defect has the trapped hole. 98% of its orbital is on one F. The F's 2 bonds to Hf, of 2.14 Å, lengthen by between 1.90 and 1.94 Å. The angle between those two bonds closes from 115° to 58°.", "Formation energy, not settled: −1.21 eV with the Fermi level in mid-gap (0.46 eV at the valence-band top and −5.77 eV at the conduction-band bottom), under the conditions of growth that favour the defect most, with a chemical potential, counted from the element at 0 K, of −5.54 eV for Rb, in equilibrium with F₂ gas at 1000 K and 1 bar and solid HfF₄ (structure by analogy). Under the conditions that favour it least, it costs 4.43 eV more. Where the energy is below zero, the defect would form until it had moved the Fermi level.", "At a charge of 0 the defect can capture an electron from the conduction-band bottom, which frees 6.23 eV. Its luminescence isn't settled, since its levels aren't, so these numbers are only for information. The atoms then rearrange, by 14.6 amu^½ Å in mass-weighted distance, and give 4.66 eV to phonons, so the emission peaks at 1.57 eV. Of that relaxation, 0.71 eV is the correction for the cell's size, mostly for the ions' polarisation beyond it. The motion and its forces are only those within the cell. An atom moves by 1.5 Å or more, so that distance is too long if a like site lies nearer. By the forces that set off that motion, the phonons' mean energy is 12 meV, and so the Huang–Rhys factor is 395. That makes the band 0.55 eV wide at half its height in the cold, and 1.17 eV at 300 K. The two states' parabolas cross 0.13 eV up, which is the classical barrier to capture without light. Any error in HSE06's gap passes into these energies.", "At a charge of −1 at least one starting structure didn't settle, or rearranged the whole cell, and is left out.", "The remaining notes are on the crystal's structure and ground state.", "The crystal's relaxation began in space group P2_1/c with 28 atoms in the primitive cell, and ended within 0.03 Å of the higher symmetry of space group Cmce."], "on_the_method": {"known_error": "This sort of defect wasn't checked systematically, but donors' levels deeper than 0.1 eV were 0.4 eV from measured ones on average, and anion vacancies' 0.6 eV; formation energies were 0.5 eV off for Schottky and Frenkel pairs, nearly all in halides, and a like calculation of neutral oxygen vacancies was 0.8 eV off."}}, "run_times": {"this_property": ["Our DFT code, r²SCAN single point (28 atoms, 3×3×3 k-mesh): 22 s on 4 vCPUs (Intel Xeon).", "Our DFT code, r²SCAN single point (28 atoms, 90 k-points): 8 s on 16 vCPUs (AMD EPYC).", "Our DFT code, HSE06 single point with band energies (28 atoms, 20 k-points, bands at 3 k-points): 3.7 min on 16 vCPUs (AMD EPYC).", "Our DFT code, r²SCAN single point with band energies (28 atoms, 48 k-points, bands at 4 k-points): 14 s on 16 vCPUs (Intel Xeon).", "Our DFT code, r²SCAN DFPT Γ-point phonons, permittivity and Born charges with their ground state (28 atoms, 3×3×3 k-mesh, further k-points of its own for the field's response): 77 s on 16 vCPUs (AMD EPYC).", "pydefect, finite-size charge corrections, 16 runs: 2 to 5 s each on 4 vCPUs, summing to 41 s.", "Its runs, timed or not, include those on the perfect crystal, and any on an element, but not those behind its hull of competing phases."]}}